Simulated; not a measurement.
{"formula": "BaPtZnSn2", "space_group": "P4/nmm", "property": "vacancy", "of": {"defect": "Sn vacancy", "site": ["Sn", "2c", 0.25, 0.25, 0.8629], "ends_as": "Zn on Sn's site beside a vacancy of Zn", "charge": 0}, "method": {"name": "r²SCAN supercell, relaxed in a fixed cell", "program": "dft", "known_error": "In 25 pure metals the vacancy's energy was 0.3 eV from the measured one on average and up to 1.1 eV off; no alloy or metallic compound was checked, and of magnetic compounds only two oxides, whose O vacancies were 0.3 and 0.9 eV too high."}, "notes": ["It is in a supercell of 50 atoms that repeats every 10.6 Å.", "In the compound the chemical potential of Sn is at most its element's, and wherever it is lower, the vacancy costs less by as much.", "An element's sites are numbered in the order in which the structure lists them.", "The values leave out spin–orbit coupling."], "values": {"formation_energy_with_its_atom_put_in_its_element_eV": 1.42, "the_same_with_no_atom_moved_eV": 2.41, "element_as": "grey Sn (space group Fd-3m)", "change_of_net_moment_muB": 0.0}, "structure": {"origin_choice": 2, "cell": {"a": 4.729, "c": 11.114}, "sites": [["Ba", "2c", 0.25, 0.25, 0.2479], ["Pt", "2c", 0.25, 0.25, 0.6196], ["Zn", "2a", 0.75, 0.25, 0], ["Sn", "2b", 0.75, 0.25, 0.5], ["Sn", "2c", 0.25, 0.25, 0.8629]], "relaxed_in": "r²SCAN", "starting_structure": "a guess, made by putting other elements into another crystal's structure, and relaxing or resizing it with learned potentials"}, "ground_state": {"method": "r²SCAN", "program": "dft", "energy_above_hull_meV_per_atom": 0, "magnetic_order": "none"}, "notes_on_the_results": {"notes": ["Of the sites that DFT relaxed, the cheapest is Sn2.", "Relaxing moves the nearest atoms: 1 Pt by 0.05 Å inwards; 4 Zn by 0.09 to 2.62 Å inwards. One Zn atom moves into the empty site and leaves its own, so the defect is an antisite beside a vacancy of Zn. The distances that shorten by 0.4 Å or more, to under 3.6 Å, are 1 Pt–Zn from 4.84 to 2.56 Å, 2 Ba–Zn from 5.96 to 3.41 Å, 1 Zn–Zn from 4.73 to 2.64 Å and 2 Zn–Zn from 3.34 to 2.70 Å.", "A learned potential (PET-OMat) gave DFT its first guesses. It also pushed the atoms around this vacancy to look for other minima, and the lowest that it reached in that way led DFT to the form that counts. Such a search can miss a still lower one. Also relaxed: Sn1, 0.46 eV higher (its largest move is Pt's 0.16 Å); Sn2 from its first guess, 0.82 eV higher (its largest move is Pt's 0.24 Å). That comparison is only on the relaxation's coarser k-points."]}, "run_times": {"this_property": ["The learned potential PET-OMat, relaxations of a supercell with a vacancy (49 atoms, 2 defect positions): 45 s on 16 vCPUs (AMD EPYC).", "r²SCAN relaxation in a fixed cell, 4 runs (18 k-points): from 55 s (49 atoms, 4 steps) to 3.5 min (49 atoms, 6 steps) on 16 vCPUs, summing to 6.9 min.", "r²SCAN single point, 10 runs: from 32 s (49 atoms, 18 k-points) to 3.8 min (49 atoms, 120 k-points) on 16 vCPUs, summing to 14 min.", "r²SCAN single point (10 atoms, 90 k-points): 20 s on 4 vCPUs (Intel Xeon).", "Together these used 5.8 vCPU-hours.", "Its runs, timed or not, include those on the perfect crystal, but not any shared ones behind its element's energy."]}}